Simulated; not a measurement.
{"material": "amorphous SiO₂/largely crystalline HfO₂ with an oxide layer of 50% Na and 50% Ti", "family": "dipole layers between amorphous silica and largely crystalline hafnia", "design": {"dopant": "Ti", "codopant": "Na", "share": 50}, "added_cations_1e14_per_cm2": {"Na": 3.63, "Ti": 3.63}, "method": "Learned potentials made this structure. NEP89 quenched the two films, and PET-MAD relaxed them, and then, with every mass set to 25 u, melted the middle of the stack at 5000 K, held it at 3200 K for 4.5 ps, cooled it to 1400 K in 9 ps and then to 100 K, and relaxed it. r²SCAN at 500 eV (PAW, Γ point, dipole correction) then relaxed it for up to 12 steps, towards 0.12 eV/Å. Atoms tagged 0 stayed where the potentials put them, and those tagged 2 moved as one body. The undoped stacks' and crystalline oxides' values were calculated beforehand in the DFT code, with the same PAW files. A threshold shift is the vacuum step of a blank, which is the same stack with a layer of HfO₂, less this stack's.", "check_against_measurements": "This method missed its check: for six elements, differences between mean shifts were 0.32 V off, where 0.25 was allowed and predicting no change gives 0.44. That supports a large change's direction, and not its size. The other quantities are unchecked. No measured shift was compared for Na. Measured with Ti alone, in other stacks: about +0.25 V for 1 nm of its oxide (Maeng et al., Applied Physics Letters 96, 082905, 2010).", "limits": "There is no silicon channel, gate metal or fixed charge, and the layer was put at the interface by hand. The potentials have no explicit long-range electrostatics. PET-MAD's energies favour large dipoles more than r²SCAN's do, so it probably exaggerates differences between layers. The slab's free faces can set its gap. The melt's height is fixed by an assumed volume for each oxide, which the added thickness mostly repeats.", "note": "This is one small glass. Its step scatters from glass to glass by 0.6 to 1.2 V, depending on the layer, so only the mean of many is a prediction. A state's shares are as the DFT code divides it among the atoms, and another division would give other shares.", "zero_of_the_shifts": "The blank only adds HfO₂ to HfO₂, which should shift nothing, yet its vacuum step lies 0.26 ± 0.05 V from that of the stack with no layer, for an unknown cause. So the zero of these shifts is unsure by about that much, and those from the blank were mostly more negative than the measured ones.", "threshold_shift_of_all_cells_V": {"mean": -0.97, "standard_error": 0.075, "cells": 127, "mean_from_the_stack_with_no_layer": -0.704}, "r2SCAN": {"vacuum_step_hafnia_less_silica_eV": -1.064, "slab_gap_eV": 3.876, "highest_filled_state_shares": {"O": 0.95, "Si": 0.0, "Hf": 0.05, "Na": 0.0, "Ti": 0.0}, "lowest_empty_state_shares": {"O": 0.21, "Si": 0.0, "Hf": 0.06, "Na": 0.01, "Ti": 0.72}, "threshold_shift_V": -0.616, "largest_force_left_eV_per_angstrom": 0.108, "dopants": {"Na": {"effective_coordination_number": 4.19, "oxygen_bond_angstrom": 2.375, "share_of_its_oxygens_on_Si": 0.53, "share_of_its_oxygens_on_Hf": 0.53}, "Ti": {"effective_coordination_number": 3.98, "oxygen_bond_angstrom": 1.836, "share_of_its_oxygens_on_Si": 0.27, "share_of_its_oxygens_on_Hf": 0.67}}, "Si_O_Si_bridges": 43, "oxygens_on_one_Si": 10, "O_O_bonds": 0}, "structure_from_the_learned_potentials": {"cell_angstrom": [10.5, 10.5, 29.0], "elements": "O O Si O O Si O Si Si O O O Si O O O O O O O O O O Si O O O O O Si Si O Si Si O O O O Si O O O O Si Si O Si Si Si O O Si Si O Si O O O Si O O O Si O Si O O Si O O O Si O O Hf O O O Hf O Hf O O O O O O Hf O O Hf O O O O O Hf O Hf O Hf O Hf O Hf Hf O Hf Hf Hf O Hf O O Hf O O Hf O Hf O Hf O O O O O O O O Hf Hf O Hf O O O O Hf O Hf O O O O Na Ti Ti Na O O O Ti O Na O O O Na O Ti O", "tags": "101110010000011110111100011001100101111000100010100000101101001000011010121221211211122112111121122211222212222121212122112212211112111222211212111111111111111111", "positions_angstrom": [[6.706, 7.36, 11.52], [4.267, 9.809, 8.967], [3.255, 4.398, 12.359], [8.193, 3.055, 14.408], [10.333, 2.499, 13.371], [1.011, 0.326, 6.92], [6.202, 9.382, 7.046], [8.363, 9.498, 12.985], [4.406, 6.244, 7.388], [1.91, 1.123, 5.818], [3.037, 5.492, 7.779], [6.726, 3.792, 5.359], [10.164, 8.204, 6.807], [1.103, 6.475, 10.231], [8.651, 0.512, 13.444], [0.175, 0.968, 16.11], [8.075, 2.491, 11.832], [7.624, 4.59, 7.777], [3.302, 1.422, 10.047], [1.401, 6.89, 15.037], [1.614, 4.292, 11.998], [4.149, 3.081, 11.997], [8.337, 10.475, 8.037], [10.288, 6.881, 9.348], [7.386, 8.302, 9.085], [1.761, 3.998, 9.461], [8.37, 9.375, 11.352], [5.408, 3.419, 7.64], [9.9, 5.67, 8.342], [4.458, 1.696, 11.182], [5.944, 7.893, 12.87], [10.489, 1.35, 7.625], [3.357, 1.663, 6.345], [1.888, 5.112, 10.602], [8.288, 2.269, 6.705], [10.204, 6.075, 18.316], [2.534, 9.595, 10.853], [4.448, 8.393, 12.435], [7.865, 8.015, 10.596], [9.252, 4.658, 5.855], [2.946, 2.609, 7.626], [0.332, 9.541, 6.194], [6.863, 9.116, 13.458], [2.288, 4.052, 7.954], [7.985, 3.82, 6.387], [8.599, 2.178, 9.341], [7.36, 2.474, 10.419], [4.647, 9.438, 7.426], [2.882, 10.43, 9.49], [0.233, 6.815, 6.172], [1.908, 10.267, 8.144], [6.268, 4.406, 8.63], [8.918, 1.454, 7.943], [4.84, 5.424, 6.022], [4.077, 4.355, 19.107], [10.433, 8.205, 8.421], [3.429, 5.488, 11.08], [6.684, 3.923, 10.087], [7.622, 9.087, 7.7], [9.138, 7.029, 10.467], [4.16, 0.255, 6.573], [5.475, 5.844, 8.597], [8.77, 2.116, 13.228], [4.175, 7.852, 7.179], [10.364, 5.351, 6.81], [8.543, 8.26, 6.647], [1.026, 4.237, 6.953], [3.386, 9.669, 12.306], [5.913, 6.808, 14.061], [4.233, 2.712, 5.428], [5.976, 1.587, 10.54], [5.255, 3.833, 6.044], [1.419, 3.736, 15.352], [6.623, 0.785, 23.581], [6.95, 2.39, 19.385], [6.626, 4.285, 23.591], [1.372, 0.783, 23.582], [9.296, 7.497, 16.198], [2.668, 9.526, 23.212], [0.4, 9.462, 17.971], [6.628, 6.114, 19.378], [9.393, 2.533, 21.822], [5.531, 0.794, 19.97], [9.466, 4.405, 16.281], [8.556, 2.391, 17.976], [9.065, 7.785, 23.634], [6.671, 6.032, 21.629], [2.672, 5.414, 15.745], [5.463, 4.04, 19.967], [6.668, 9.535, 21.624], [1.413, 6.057, 19.473], [0.318, 0.802, 19.899], [5.49, 7.869, 19.952], [8.345, 9.684, 17.889], [6.672, 2.541, 21.627], [3.573, 2.971, 18.402], [9.604, 4.135, 18.214], [1.42, 6.029, 21.629], [2.67, 2.529, 23.215], [6.624, 7.786, 23.583], [6.926, 9.588, 19.462], [7.967, 7.676, 19.481], [7.92, 9.532, 23.208], [4.14, 9.528, 21.822], [0.006, 0.783, 22.108], [7.92, 2.531, 23.212], [5.918, 2.014, 17.752], [7.92, 6.032, 23.214], [2.669, 6.027, 23.217], [0.005, 7.782, 22.108], [3.813, 7.779, 23.639], [4.295, 0.834, 18.125], [3.818, 4.277, 23.641], [2.189, 5.429, 17.669], [5.254, 7.779, 22.112], [0.275, 7.868, 19.97], [4.142, 6.029, 21.829], [9.637, 0.709, 18.206], [1.372, 7.779, 23.584], [0.009, 4.282, 22.112], [2.795, 4.477, 20.105], [1.723, 9.494, 19.484], [9.065, 0.779, 23.633], [9.392, 9.533, 21.816], [3.963, 7.278, 16.214], [3.813, 0.774, 23.635], [1.422, 2.539, 21.628], [0.723, 2.63, 17.976], [0.286, 4.18, 19.968], [2.834, 0.809, 19.617], [4.319, 7.928, 18.198], [5.259, 4.281, 22.116], [3.09, 9.504, 17.908], [1.858, 2.586, 19.653], [3.38, 5.113, 13.761], [4.145, 2.532, 21.828], [1.418, 9.53, 21.625], [9.068, 4.28, 23.635], [5.254, 0.779, 22.109], [6.46, 6.818, 17.38], [9.494, 7.97, 18.146], [1.376, 4.282, 23.59], [7.834, 4.495, 19.161], [9.393, 6.032, 21.825], [4.619, 5.794, 18.611], [2.414, 9.257, 15.733], [1.496, 2.102, 16.323], [5.536, 6.386, 15.833], [2.459, 7.153, 12.911], [4.76, 4.812, 15.96], [8.109, 0.748, 19.781], [4.317, 0.502, 12.267], [9.95, 3.972, 14.624], [9.728, 5.582, 13.845], [0.52, 0.27, 13.739], [9.576, 8.599, 13.591], [5.547, 9.607, 17.974], [2.745, 7.642, 19.499], [6.484, 3.053, 15.863], [3.059, 1.235, 16.455], [10.106, 7.161, 14.685], [2.351, 9.524, 13.485]]}, "structure_after_r2SCAN": {"cell_angstrom": [10.5, 10.5, 29.0], "elements": "O O Si O O Si O Si Si O O O Si O O O O O O O O O O Si O O O O O Si Si O Si Si O O O O Si O O O O Si Si O Si Si Si O O Si Si O Si O O O Si O O O Si O Si O O Si O O O Si O O Hf O O O Hf O Hf O O O O O O Hf O O Hf O O O O O Hf O Hf O Hf O Hf O Hf Hf O Hf Hf Hf O Hf O O Hf O O Hf O Hf O Hf O O O O O O O O Hf Hf O Hf O O O O Hf O Hf O O O O Na Ti Ti Na O O O Ti O Na O O O Na O Ti O", "tags": "101110010000011110111100011001100101111000100010100000101101001000011010121221211211122112111121122211222212222121212122112212211112111222211212111111111111111111", "positions_angstrom": [[6.7, 7.333, 11.498], [4.267, 9.809, 8.967], [3.262, 4.382, 12.34], [8.191, 3.044, 14.383], [10.337, 2.438, 13.371], [1.011, 0.326, 6.92], [6.202, 9.382, 7.046], [8.349, 9.464, 12.994], [4.406, 6.244, 7.388], [1.91, 1.123, 5.818], [3.037, 5.492, 7.779], [6.726, 3.792, 5.359], [10.164, 8.204, 6.807], [1.112, 6.471, 10.211], [8.604, 0.489, 13.441], [0.149, 0.902, 16.07], [8.088, 2.486, 11.824], [7.624, 4.59, 7.777], [3.304, 1.417, 10.036], [1.427, 6.856, 15.029], [1.615, 4.291, 11.991], [4.151, 3.067, 11.972], [8.337, 10.475, 8.037], [10.288, 6.881, 9.348], [7.386, 8.302, 9.085], [1.766, 3.987, 9.459], [8.354, 9.359, 11.358], [5.408, 3.419, 7.64], [9.9, 5.67, 8.342], [4.463, 1.68, 11.169], [5.938, 7.843, 12.857], [10.489, 1.35, 7.625], [3.357, 1.663, 6.345], [1.89, 5.108, 10.595], [8.288, 2.269, 6.705], [10.205, 5.978, 18.31], [2.539, 9.584, 10.846], [4.456, 8.379, 12.42], [7.861, 8.004, 10.593], [9.252, 4.658, 5.855], [2.946, 2.609, 7.626], [0.332, 9.541, 6.194], [6.86, 9.048, 13.473], [2.288, 4.052, 7.954], [7.985, 3.82, 6.387], [8.599, 2.178, 9.341], [7.363, 2.47, 10.419], [4.647, 9.438, 7.426], [2.88, 10.426, 9.49], [0.233, 6.815, 6.172], [1.908, 10.267, 8.144], [6.268, 4.406, 8.63], [8.918, 1.454, 7.943], [4.84, 5.424, 6.022], [4.081, 4.259, 19.082], [10.433, 8.205, 8.421], [3.434, 5.471, 11.063], [6.685, 3.92, 10.084], [7.622, 9.087, 7.7], [9.138, 7.021, 10.464], [4.16, 0.255, 6.573], [5.475, 5.844, 8.597], [8.767, 2.088, 13.222], [4.175, 7.852, 7.179], [10.364, 5.351, 6.81], [8.543, 8.26, 6.647], [1.026, 4.237, 6.953], [3.392, 9.653, 12.295], [5.885, 6.724, 14.008], [4.233, 2.712, 5.428], [5.981, 1.579, 10.53], [5.255, 3.833, 6.044], [1.429, 3.678, 15.321], [6.634, 0.687, 23.55], [6.953, 2.299, 19.343], [6.638, 4.186, 23.559], [1.383, 0.685, 23.55], [9.322, 7.394, 16.174], [2.679, 9.427, 23.181], [0.399, 9.37, 17.931], [6.628, 6.012, 19.356], [9.405, 2.434, 21.79], [5.537, 0.698, 19.932], [9.489, 4.339, 16.268], [8.569, 2.305, 17.953], [9.076, 7.686, 23.602], [6.683, 5.933, 21.598], [2.67, 5.342, 15.729], [5.463, 3.934, 19.936], [6.679, 9.436, 21.592], [1.422, 5.964, 19.452], [0.323, 0.714, 19.859], [5.496, 7.779, 19.914], [8.342, 9.57, 17.877], [6.684, 2.443, 21.596], [3.583, 2.876, 18.377], [9.612, 4.043, 18.203], [1.431, 5.931, 21.598], [2.681, 2.43, 23.184], [6.635, 7.688, 23.551], [6.923, 9.482, 19.429], [7.965, 7.557, 19.437], [7.931, 9.433, 23.176], [4.151, 9.429, 21.79], [0.017, 0.684, 22.076], [7.932, 2.432, 23.18], [5.929, 1.906, 17.716], [7.932, 5.933, 23.183], [2.68, 5.928, 23.185], [0.016, 7.683, 22.077], [3.825, 7.68, 23.608], [4.294, 0.736, 18.105], [3.829, 4.179, 23.61], [2.188, 5.344, 17.644], [5.266, 7.681, 22.08], [0.277, 7.782, 19.938], [4.154, 5.931, 21.797], [9.624, 0.608, 18.179], [1.383, 7.68, 23.553], [0.02, 4.184, 22.08], [2.803, 4.382, 20.081], [1.718, 9.406, 19.452], [9.076, 0.681, 23.601], [9.403, 9.435, 21.784], [3.972, 7.19, 16.183], [3.824, 0.675, 23.603], [1.434, 2.44, 21.597], [0.738, 2.541, 17.939], [0.294, 4.072, 19.938], [2.838, 0.715, 19.594], [4.313, 7.831, 18.173], [5.27, 4.183, 22.084], [3.09, 9.414, 17.89], [1.864, 2.492, 19.622], [3.392, 5.088, 13.742], [4.156, 2.433, 21.796], [1.43, 9.431, 21.594], [9.079, 4.182, 23.604], [5.265, 0.681, 22.078], [6.455, 6.708, 17.338], [9.504, 7.87, 18.127], [1.387, 4.183, 23.558], [7.835, 4.405, 19.127], [9.404, 5.933, 21.794], [4.615, 5.704, 18.602], [2.435, 9.21, 15.716], [1.487, 2.025, 16.285], [5.537, 6.29, 15.8], [2.494, 7.134, 12.935], [4.741, 4.721, 15.947], [8.107, 0.65, 19.737], [4.323, 0.487, 12.253], [9.962, 3.931, 14.614], [9.743, 5.545, 13.832], [0.491, 0.198, 13.745], [9.583, 8.589, 13.588], [5.546, 9.503, 17.94], [2.74, 7.549, 19.466], [6.432, 2.935, 15.802], [3.04, 1.145, 16.431], [10.14, 7.122, 14.66], [2.356, 9.503, 13.472]]}, "run_times": ["melt and quench of 2 cells with the learned potential PET-MAD, 64 runs (162 atoms): 1,758 to 5,861 s each on 4 vCPUs (AMD EPYC, Intel Xeon).", "r²SCAN relaxation, 127 runs (162 atoms): 90 to 885 s each on 16 vCPUs (AMD EPYC, Intel Xeon).", "HSE06 single point, 4 runs (162 atoms): 445 to 780 s each on 16 vCPUs (AMD EPYC, Intel Xeon)."]}